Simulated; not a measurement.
{"formula": "Ti4ZnInO2", "space_group": "P-6m2", "property": "relaxed structure and formation energy", "method": {"name": "r²SCAN", "program": "dft", "known_error": "On compounds other than oxides and halides in our tests, it missed measured formation enthalpies by 0.06 eV per atom and volumes by 1.6% on average. Its competing phases and elements may have used any of our builds. Put on one zero, their energies agreed within 0.13 meV per atom in nine of ten, but about one magnetic run in fifty ended in another state."}, "notes": ["A learned potential took the relaxation's first steps, and DFT finished it. No distortion of lower symmetry was looked for, except any that an order of spins or orbitals brings, so the crystal may be unstable against one.", "The hull is built from a list of measured and predicted phases of these elements, in the same method. Most of those were relaxed by a learned potential and then loosely by DFT, which in a few left the potential's cell as it was.", "In our tests the cohesive energies of 22 transition metals missed by 0.4 eV per atom on average, and a compound carries its elements' errors in proportion.", "The states at the Fermi level are averaged over about 0.1 eV.", "A label such as Ti1 counts that element's sites, in the structure's order.", "Our list of phases has no other structure of this formula, so none was compared."], "values": {"formation_energy_eV_per_atom": -1.421, "energy_above_hull_meV_per_atom": 133, "cohesive_energy_eV_per_atom": 4.96, "band_gap_eV": 0.0, "states_at_fermi_level_per_eV_per_atom": 0.64, "unenhanced_sommerfeld_coefficient_mJ_per_K2_per_mol_of_atoms": 1.52, "density_g_per_cm3": 6.18, "volume_Å3_per_atom": 13.57, "magnetic_order": "none", "dimensions_of_bonding": 3, "is_polar": false, "nearest_neighbours_Å": {"Ti–O": 2.09, "Ti–Zn": 2.76, "Ti–In": 2.94}, "neighbours": {"Ti1": "3 O at 2.12 Å, 3 In at 2.94 Å and 9 Ti (3 at 2.94 and 6 at 3.02 Å)", "Ti2": "3 O at 2.09 Å, 3 Zn at 2.76 Å and 9 Ti (3 at 2.94 and 6 at 3.02 Å)", "Zn": "6 Ti at 2.76 Å and 6 Zn at 3.02 Å [anticuboctahedron]", "In": "6 Ti at 2.94 Å and 6 In at 3.02 Å [anticuboctahedron]", "O": "6 Ti (3 at 2.09 and 3 at 2.12 Å) [OTi₆ octahedron]"}, "lowest_mixture_of_other_formulas": [{"formula": "Ti2O", "space_group": "Pnnm", "share_of_atoms": 0.35, "formation_energy_eV_per_atom": -1.986, "structure_is_by_analogy": true}, {"formula": "Ti3Zn3O", "space_group": "Fd-3m", "share_of_atoms": 0.292, "formation_energy_eV_per_atom": -1.032, "structure_is_from": "Alexandria"}, {"formula": "TiO", "space_group": "P-62m", "share_of_atoms": 0.183, "formation_energy_eV_per_atom": -2.804, "structure_is_from": "the Materials Project"}, {"formula": "Ti2In5", "space_group": "P4/mbm", "share_of_atoms": 0.175, "formation_energy_eV_per_atom": -0.251, "structure_is_from": "the Materials Project"}], "energy_above_that_mixture_meV_per_atom": 133}, "structure": {"cell": {"a": 3.016, "c": 13.775}, "sites": [["Ti", "2g", 0, 0, 0.3278], ["Ti", "2h", "1/3", "2/3", 0.1556], ["Zn", "1a", 0, 0, 0], ["In", "1d", "1/3", "2/3", 0.5], ["O", "2i", "2/3", "1/3", 0.2396]], "relaxed_in": "r²SCAN", "before_relaxation": {"source": "a calculated one from the Open Quantum Materials Database", "space_group": "P-6m2", "cell": {"a": 3.043, "c": 13.661}, "sites": [["Ti", "2g", 0, 0, 0.3275], ["Ti", "2h", "1/3", "2/3", 0.1569], ["Zn", "1a", 0, 0, 0], ["In", "1d", "1/3", "2/3", 0.5], ["O", "2i", "2/3", "1/3", 0.2407]]}}, "notes_on_the_results": {"notes": ["Through its 3 O, each Ti shares edges with 3 Ti, and corners with 9 Ti (Ti–O–Ti 91 to 179°). That count leaves out Zn and In.", "The formation energy is relative to ω-Ti (lower in r²SCAN than its usual form), hcp Zn, tetragonal In and O₂ molecules.", "No lower state came from starting with parallel or opposed spins."]}, "run_times": {"relaxation_and_ground_state": ["The learned potential PET-MAD, first guess at the structure, which DFT may not use (8 atoms): 10 s on 4 vCPUs (AMD EPYC).", "r²SCAN single point, 9 runs: from 12 s (8 atoms, 432 k-points, light settings) to 72 s (16 atoms, 288 k-points, spin-polarised, light settings) on 4 vCPUs (Intel Xeon), summing to 4.2 min.", "r²SCAN single point, 2 runs (16 atoms, 288 k-points, spin-polarised, light settings): 21 s to 2.0 min each on 16 vCPUs.", "r²SCAN relaxation (8 atoms, 432 k-points, 6 steps): 18 s on 4 vCPUs (Intel Xeon).", "r²SCAN single point with band energies (8 atoms, 507 k-points, bands at 174 k-points): 47 s on 4 vCPUs (Intel Xeon).", "Together these used 59 vCPU-minutes."]}}